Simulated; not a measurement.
{"formula": "Ba3PtBi3", "space_group": "C2/m", "property": "orbital make-up of the electronic states", "method": {"name": "r²SCAN+rVV10, with Löwdin's projections of the states", "program": "our DFT code", "known_error": "In our tests on 61 crystals, our DFT code and VASP agreed within 0.05 eV on a centre and 1 point on a share nine times in ten, but another choice of orbitals often changes a share by 10 to 60% of itself, and typically moves a centre by 0.1 eV, or by 0.3 for an early metal's d and 0.7 for a metal's p."}, "notes": ["Our DFT code projects the states on free atoms' orbitals, made orthogonal by Löwdin's method, and our own script averages over energy, so counts and shares are approximate.", "A shell's centre is the mean energy of the middle 80% of its filled states, over all its element's atoms, and its marks are the means around their 10% and 90% points. Its count includes its share of the bonds, so a formally empty shell has one too.", "Energies are from the Fermi level, and states are counted down to −12 eV, or −17 for Ba 5p, Bi 6s and Bi 6p. A shell may have gaps between its marks, so its centre is a mean and needn't be a level. Weight in a distant band can pull a mark far out, and the centre too.", "Densities of states are of both spins, and are converged to about 5%, except beside narrow peaks and in dips. Those at the Fermi level are averaged over about 0.1 eV, so beside a steep edge they take in its tail.", "The rest of the states lies in shells that aren't named, such as most elements' outer s, or in no orbital, as between the atoms. Most metals' empty p shells aren't projected on, so their neighbours' counts and shares take in part of that weight.", "The empty d shell of Ba is projected on for the shares, and not for the counts.", "The d shell of Ba is wide enough to take in part of the neighbours' states, so its weight at the Fermi level can be too high.", "These states are calculated without spin–orbit coupling, which would split Ba 5p, Bi 6p and Pt 5d."], "structure": {"cell": {"a": 12.694, "b": 4.771, "c": 17.446, "beta": 107.89}, "sites": [["Ba", "4i", 0.0318, 0, 0.2411], ["Ba", "4i", 0.1801, 0, 0.0864], ["Ba", "4i", 0.3881, 0, 0.3968], ["Pt", "4i", 0.3193, 0, 0.6038], ["Bi", "4i", 0.1345, 0, 0.4585], ["Bi", "4i", 0.2468, 0, 0.7417], ["Bi", "4i", 0.4469, 0, 0.0666]], "relaxed_in": "r²SCAN+rVV10", "starting_structure": "a calculated one from the Alexandria database"}, "values": {"filled_shells": {"Ba 5p": {"electrons_per_atom": 6.0, "centre_eV": -13.8, "lower_mark_eV": -14.2, "upper_mark_eV": -13.3}, "Pt 5d": {"electrons_per_atom": 9.2, "centre_eV": -2.82, "lower_mark_eV": -3.9, "upper_mark_eV": -1.3}, "Bi 6s": {"electrons_per_atom": 1.8, "centre_eV": -10.46, "lower_mark_eV": -11.8, "upper_mark_eV": -8.3}, "Bi 6p": {"electrons_per_atom": 4.2, "centre_eV": -1.89, "lower_mark_eV": -4.4, "upper_mark_eV": -0.4}}, "states_at_the_fermi_level_per_eV_per_atom": 0.38, "mean_states_per_eV_per_atom_in_ranges_from_the_fermi_level": {"−1.5 to 0 eV": 0.78, "−0.3 to 0 eV": 0.58, "0 to 0.3 eV": 0.34, "0 to 1.5 eV": 0.34}, "shares_at_the_fermi_level_percent": {"Bi 6p": 51, "Ba 5d": 25, "Pt 5d": 15, "Bi 6s": 2, "the rest": 7}, "states_at_the_fermi_level_per_eV_per_atom_of_its_element": {"Ba 5d": 0.22, "Pt 5d": 0.4, "Bi 6s": 0.015, "Bi 6p": 0.45}}, "ground_state": {"method": "r²SCAN+rVV10", "program": "our DFT code", "energy_above_hull_meV_per_atom": 58, "magnetic_order": "none"}, "notes_on_the_results": {"notes": ["Within 1.5 eV of the Fermi level the density of states, per eV and atom and averaged over about 0.1 eV, is highest (0.92) at −1.35 eV. Within 1.5 eV of the Fermi level it is lowest (0.21) at +1.20 eV.", "The remaining notes are on the crystal's structure and ground state.", "Spin–orbit coupling takes the ground state's density of states at the Fermi level from 0.38 to 0.48 per eV per atom."]}, "run_times": {"this_property": ["Our DFT code, r²SCAN+rVV10 single point with density of states, 2 runs (14 atoms, 8×8×8 k-mesh, 15×15×15 k-mesh for the density of states): 4.7 to 11 min each on 16 vCPUs.", "Of these, the runs added for the analysis of the shells (methods run: r²SCAN+rVV10) used 3.0 vCPU-hours.", "Of these, the runs added for the analysis of the Fermi level (methods run: r²SCAN+rVV10) used 75 vCPU-minutes.", "A calculation may also rest on runs that weren't added for it."]}}